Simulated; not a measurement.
{"title": "A matched pair for the selective deposition of Ru: Ru(EtCp)(dmpd), with aniline as the inhibitor, on Ru(0001) and on SiOCH", "precursor": "Ru(EtCp)(dmpd) [(2,4-dimethylpentadienyl)(ethylcyclopentadienyl)ruthenium]", "inhibitor": "aniline", "co-reactant": "H₂ [hydrogen]", "series": ["Selective deposition: each precursor, after aniline, on two surfaces. The first is bare Ru(0001), and the second is methylated amorphous SiO₂ (a model of SiOCH), with 2.8 Si–CH₃ and 1.4 OH per nm²", "Selective deposition: Ru(EtCp)(dmpd) [(2,4-dimethylpentadienyl)(ethylcyclopentadienyl)ruthenium], after each inhibitor, on two surfaces. The first is bare Ru(0001), and the second is methylated amorphous SiO₂ (a model of SiOCH), with 2.8 Si–CH₃ and 1.4 OH per nm²"], "method": "Plane-wave PAW DFT, on periodic slabs. Learned potentials quenched any glass and proposed the poses and paths, and r²SCAN+rVV10 refined the lowest, so it gives the structures, bond lengths and charges. The other functionals' energies are single points on those structures, with hybrids only where the slab has a gap. A lower pose or path may exist, and only a few sorts of first reaction were searched. On a layer those were up to three sorts at what is left of the surface, and one attack on the inhibitor.", "known_errors": "Such calculations failed our test of whether they predict a measured selectivity. A kinetic rule, which we fixed beforehand, turned their energies into a call of growth on one surface, on the other, or with no selectivity. It was right for 22 of 50 published cases (44%), where always saying “no selectivity” is right for 25. Of the 25 selective cases it got 6 and had 3 backwards, and it called 9 of the other 25 selective. Where all the functionals agreed it was right for 19 of 38. On 24 further cases it got 11, as does that same guess. This tests the slabs, the energies and that rule together, and says nothing of any one energy's accuracy. The simpler comparisons of rates that are given here weren't tested themselves, and neither they nor the methods' agreement should be read as a forecast of whether or where a film grows. Each surface is one small, ideal patch, which is taken to stay as it is. A rate is that of the most reactive site that was found, however scarce, so a face with few such sites can seem as reactive as one with many. Steps, grain boundaries, dirt, later reactions, the precursor's decomposition in the gas and the growth of nuclei are left out, so a ratio of first steps' rates isn't a film's selectivity. This method's transition states missed our check against measurements: r²SCAN+rVV10 put 18 of 19, mostly of small molecules on silicon and metals, lower against the gas than experiments do, and was off by 0.38 eV on average (76% of their mean size, or 3.7 decades in a rate at 250 °C), and rev-vdW-DF2 by 0.30 eV (59%). A second check judged r²SCAN+rVV10's mean errors by pass marks that we fixed beforehand. Its measurements are mostly of small molecules, and its desorptions mostly of weakly bound ones, near 200 K. The 55 free-energy barriers to desorption from metals were 22% off, mostly too high, which passes, but is no better than guessing one value for all (rev-vdW-DF2 was 30% off, mostly too low, and misses). Without Au and Ag r²SCAN+rVV10's error is 32%, which would miss. The 31 on bare oxides and graphite were 18% off, which passes (rev-vdW-DF2 was 29% off, and misses). The 20 prefactors of desorption were 1.5 decades off, mostly too high, which only just passes, but is no better than guessing one value for all. The 16 free-energy barriers to a first reaction on metals were 26% off, mostly too low, which misses (rev-vdW-DF2 was 26% off, mostly too low, and misses). The 14 free-energy barriers to a layer's decomposition on metals were 51% off, mostly too high, which misses, and is no better than guessing one value for all (rev-vdW-DF2 was 50% off, and misses). The worst was four times too high, in a perfect layer that left its fragments no free site, and 3 more layers gave no value. The 10 chances that a precursor reacts at a collision were 4.2 decades off, too high in 8, which misses, and is no better than guessing one value for all (rev-vdW-DF2 was 4.0 decades off, too high in 8, and misses). About half of those references are our estimates from the dose that saturates a face, whereas the calculation is for its best site. The 12 chances that H₂ or CH₄ reacts at a collision with a metal were 1.6 decades off, too high in 12, which passes (rev-vdW-DF2 was 1.0 decades off, too high in 10, and passes). The 43 full layers' densities were 27% off, which misses. On metals the outcome was right for 42 of 43 molecules that react on heating, and 18 of 27 that leave whole, which misses. Another 5 of its slowest cases hadn't ended. No rate was checked for a precursor of Mo, Ru or Hf, on a native oxide, or for any precursor on a layer. The SiOCH slab may not be in its lowest form. ", "definitions": "Energies are electronic ones, in eV, with no zero-point term. A binding energy, a top and a reaction energy count from the surface and the molecule apart, and are negative where they lie lower. A reaction's top is its highest saddle, or what stands in for one, and its products may lie higher still. Its barrier is that top above the whole molecule's bound state, as it's given. No barrier was searched between that state and the gas or a path's start, so the desorption barrier is taken as the binding's size. A reaction's values are those of the site where its path was followed, and its product may lie lower at another. A table of the fastest reaction's rates takes each method's own fastest at each temperature. But on a layer each reaction's way in from the gas was followed too, and gives the top where it's the harder step. A layer's loss counts from the intact layer, with any co-reactant apart. It's that of one of the better-held molecules, so a weaker one may go sooner, and the last ones later. A method that has no value for it is given r²SCAN+rVV10's in the fates. Those and the uptakes are a freshly dosed layer's, before any co-reactant. A star marks what is bound to the surface, and ·H a molecule or ligand that has taken up a hydrogen.", "rates": {"about": "Rates are by transition-state theory, from each named method's energies on r²SCAN+rVV10's structures, with a value for each temperature. The spread is the range of the methods' logarithms. rev-vdW-DF2 and optB88-vdW are close kin, so their agreement shows little. Gases are ideal, with their translation, rigid rotation, symmetry number and spin. Calculated vibrations are r²SCAN+rVV10's harmonic ones, of the whole molecule and of the surface's light atoms that it engages. A small imaginary one counts as real, and any under 50 cm⁻¹ is raised to that. Estimated vibrations come from a rule of ours, which turns a gas's rigid motions into soft vibrations and is fitted to calculated ones, so their prefactors are only typical ones. On 919 calculated states, most of them outside that fit, it misses the free energy's thermal part by 12% on average (about 13-fold in a rate at 280 °C), and by far more with bulky ligands, so it's shifted to match a like calculated state where there is one. For a bulky precursor that is bonded or reacting on an insulator's layer, that shift instead comes from fits of ours to how tightly its structure is held, made on about 4,000 calculated states. With each face left out in turn, they miss those states' thermal part by 5% on average (about threefold in a rate at 250 °C). They're less sure in the most crowded states, and at a top that is no saddle. On a conductor's layer the same fits are used, and are less sure, since they were made on insulators. They're corrected there by half of their mean miss on the clean face, for that precursor or else for others. Every site is taken to cover 0.2 nm², to match the calculated one, to ignore its neighbours and to trap each molecule that strikes it while it's empty. Desorption follows from that by detailed balance. “At once” marks a constant over kT/h, about 10¹³ s⁻¹, where this theory fails and no spread is given. A reaction's rate is how fast an unreacted site is converted for good, if that were its only reaction. A product can fall back until its by-product leaves, or until a further step uses it up, which is assumed to take a second. Only the time that a site spends unreacted is counted, so a rate can exceed that step's. A layer's group that leaves as a molecule counts as lost only once it's in the gas. An H atom that splits off an arriving molecule on a metal is assumed not to return. The rate includes the wait for a molecule, so it can't exceed the collisions, and methods that all reach that limit may still differ on the barrier. Tunnelling, other conformers and a weakly bound molecule's free gliding are left out, so the spread isn't the whole error. These are single steps on an ideal face, and not rates of growth.", "celsius": [150, 250, 350], "pressures_Pa": {"precursor": 10, "inhibitor": 100, "co-reactant": 100}}, "surfaces": {"Ru(0001)": {"is": "bare Ru(0001)", "work_function_eV": {"r²SCAN+rVV10": 5.15}}, "SiOCH": {"is": "methylated amorphous SiO₂ (a model of SiOCH), with 2.8 Si–CH₃ and 1.4 OH per nm²", "note": "This is one patch of 1.5 nm² of one glass, whose sites differ from each other and from other patches'. It has strained small rings, and hollows about 5 Å deep. Its methyls are all on top, where a real low-k film also has them inside, and often pores.", "slab's_band_edges_from_the_vacuum_eV": {"r²SCAN+rVV10": {"highest_filled": -7.73, "lowest_empty": -1.43}, "HSE06-D3(BJ)": {"highest_filled": -8.57, "lowest_empty": -1.24}}}}, "precursor_on_the_clean_surfaces": {"Ru(0001)": {"cell": "1.01 nm², 64 atoms before the gas, 3×3 k-points and 510 eV", "doubts": ["Some of these results are doubtful; see the notes after them."], "whole_molecule": {"shortest_distances_Å": {"its Ru to the face's Ru": 2.6, "its C to the face's Ru": 2.1}, "its_most_stretched_bond": "Ru–C, by 100%", "bader_charge_of_the_bound_molecule_e": -0.73, "binding_energy_eV": {"r²SCAN+rVV10": -3.23, "rev-vdW-DF2": -2.71, "optB88-vdW": -2.52, "spread": "0.71 eV (22%)"}, "vibrations": "calculated", "desorption": {"log10_prefactor_per_second_at_250_C": 19.5, "log10_rate_constant_per_second": {"r²SCAN+rVV10": [-21.1, -13.4, -8.1], "rev-vdW-DF2": [-14.9, -8.3, -3.9], "optB88-vdW": [-12.7, -6.5, -2.3], "spread": [8.4, 6.9, 5.8]}}}, "fastest_reaction_by_r²SCAN+rVV10_at_250_C": {"equation": "Ru(EtCp)(dmpd) → C₁₄H₁₉Ru* + H*, by C–H scission", "doubts": ["Its top is the highest structure on the lowest way through all that DFT's search calculated, and may be no true saddle.", "Some of these results are doubtful; see the notes after them."], "sort": "scission of one of its C–H bonds", "lengths_at_its_top_Å": {"C–H, parting": 1.54}, "bader_charge_of_the_gas's_atoms_at_its_end_e": -1.09, "barrier_eV": {"r²SCAN+rVV10": 0.22, "rev-vdW-DF2": 0.22, "optB88-vdW": 0.28, "spread": "0.06 eV (27%)"}, "top_eV": {"r²SCAN+rVV10": -3.01, "rev-vdW-DF2": -2.49, "optB88-vdW": -2.24, "spread": "0.77 eV (26%)"}, "reaction_energy_eV": {"r²SCAN+rVV10": -3.53, "rev-vdW-DF2": -2.98, "optB88-vdW": -2.74, "spread": "0.79 eV (22%)"}, "vibrations": "calculated", "log10_prefactor_per_second_at_250_C": 13.0, "notes_on_the_results": {"doubts": ["An approximate top stands in for its transition state, so its rate is rough."]}}, "log10_rate_of_the_fastest_reaction_per_site_per_second": {"r²SCAN+rVV10": [4.2, 4.1, 4.1], "rev-vdW-DF2": [4.2, 4.1, 4.1], "optB88-vdW": [4.2, 4.1, 4.1], "spread": [0.0, 0.0, 0.0]}, "notes_on_the_results": {"doubts": ["The bound molecule comes within 2.5 Å of its periodic image, so its energy includes that contact.", "The bound molecule has a bond far longer than in the gas (Ru–C, by 100%), so it's only loosely called whole. Its binding, and the barriers that count from it, are those of a molecule that has already opened or partly come apart."]}}}, "inhibitor_on_the_clean_surfaces": {"Ru(0001)": {"cell": "1.01 nm², 64 atoms before the gas, 3×3 k-points and 510 eV", "whole_molecule": {"shortest_distances_Å": {"its C to the face's Ru": 2.15, "its N to the face's Ru": 2.21}, "its_most_stretched_bond": "C–C, by 4%", "bader_charge_of_the_bound_molecule_e": -0.29, "binding_energy_eV": {"r²SCAN+rVV10": -3.48, "rev-vdW-DF2": -3.03, "optB88-vdW": -2.75, "spread": "0.73 eV (21%)"}, "vibrations": "calculated", "desorption": {"log10_prefactor_per_second_at_250_C": 19.0, "log10_rate_constant_per_second": {"r²SCAN+rVV10": [-22.2, -14.3, -8.9], "rev-vdW-DF2": [-16.8, -10.0, -5.3], "optB88-vdW": [-13.5, -7.2, -3.0], "spread": [8.7, 7.1, 5.9]}}}, "fastest_reaction_by_r²SCAN+rVV10_at_250_C": {"equation": "aniline → NHPh* + H*, by N–H scission", "doubts": ["Some of these results are doubtful; see the notes after them."], "sort": "scission of its N–H bond", "lengths_at_its_top_Å": {"N–H, parting": 1.45}, "bader_charge_of_the_gas's_atoms_at_its_end_e": -1.01, "barrier_eV": {"r²SCAN+rVV10": 0.95, "rev-vdW-DF2": 0.91, "optB88-vdW": 0.94, "spread": "0.04 eV (4%)"}, "top_eV": {"r²SCAN+rVV10": -2.53, "rev-vdW-DF2": -2.12, "optB88-vdW": -1.8, "spread": "0.73 eV (29%)"}, "vibrations": "calculated and estimated", "log10_prefactor_per_second_at_250_C": 13.3, "notes_on_the_results": {"doubts": ["By r²SCAN+rVV10 at 250 °C its H could return within a second, so its rate holds only if that H is carried off.", "Its reaction energy is that of a lower form of the product, to which no way was calculated."]}}, "log10_rate_of_the_fastest_reaction_per_site_per_second": {"r²SCAN+rVV10": [4.1, 5.3, 5.3], "rev-vdW-DF2": [4.6, 5.3, 5.3], "optB88-vdW": [4.2, 5.3, 5.3], "spread": [0.5, 0.0, 0.0]}, "other_reactions": [{"equation": "aniline → C₆H₆N* + H*, by C–H scission", "r²SCAN+rVV10": {"top_eV": -2.55}}]}, "SiOCH": {"cell": "1.45 nm², 109 atoms before the gas, 1×1 k-points and 540 eV", "whole_molecule": {"shortest_distances_Å": {"its N to the face's H": 1.87, "its H to the face's O": 2.24}, "bader_charge_of_the_bound_molecule_e": 0.06, "binding_energy_eV": {"r²SCAN+rVV10": -0.93, "rev-vdW-DF2": -0.91, "optB88-vdW": -1.13, "HSE06-D3(BJ)": -1.05, "ωB97M-V": -0.98, "spread": "0.22 eV (24%)"}, "vibrations": "calculated", "desorption": {"log10_prefactor_per_second_at_250_C": 17.6, "log10_rate_constant_per_second": {"r²SCAN+rVV10": [7.8, 9.7, 10.9], "rev-vdW-DF2": [8.1, 9.9, 11.1], "optB88-vdW": [5.4, 7.8, 9.3], "HSE06-D3(BJ)": [6.3, 8.5, 9.9], "ωB97M-V": [7.2, 9.2, 10.5], "spread": [2.7, 2.1, 1.8]}}}, "fastest_reaction_by_r²SCAN+rVV10_at_250_C": {"equation": "aniline → NHPh* + H*, by N–H scission, opening one of the face's Si–O bonds", "doubts": ["Some of these results are doubtful; see the notes after them."], "sort": "scission of its N–H bond", "lengths_at_its_top_Å": {"N–H, parting": 1.48, "O–Si, parting": 1.95, "H–O, forming": 1.08, "N–Si, forming": 1.84}, "bader_charge_of_the_gas's_atoms_at_its_end_e": -0.11, "barrier_eV": {"r²SCAN+rVV10": 1.51, "rev-vdW-DF2": 1.56, "optB88-vdW": 1.6, "HSE06-D3(BJ)": 1.48, "ωB97M-V": 1.52, "spread": "0.12 eV (8%)"}, "top_eV": {"r²SCAN+rVV10": 0.58, "rev-vdW-DF2": 0.65, "optB88-vdW": 0.48, "HSE06-D3(BJ)": 0.43, "ωB97M-V": 0.53, "spread": "0.22 eV (38%)"}, "vibrations": "calculated", "log10_prefactor_per_second_at_250_C": 12.2, "notes_on_the_results": {"doubts": ["By r²SCAN+rVV10 at 250 °C its product mostly falls back, so its rate rests on the assumed further step, and would be higher if that is quicker."]}}, "log10_rate_of_the_fastest_reaction_per_site_per_second": {"r²SCAN+rVV10": [-7.3, -8.1, -7.2], "rev-vdW-DF2": [-9.6, -8.7, -7.4], "optB88-vdW": [-7.5, -7.0, -5.9], "HSE06-D3(BJ)": [-6.1, -7.3, -6.7], "ωB97M-V": [-6.7, -7.5, -7.1], "spread": [3.5, 1.7, 1.5]}, "other_reactions": [{"equation": "OH* + aniline → NHPh* + H₂O", "r²SCAN+rVV10": {"top_eV": 0.83, "reaction_energy_with_the_by_product_in_the_gas_eV": 0.24}}]}}, "inhibitor_layers": {"Ru(0001)": {"form": "a layer of C₆H₆N from aniline, held by N–Ru and C–Ru bonds (aniline → C₆H₆N* + ½ H₂)", "molecules_in_the_cell": 3, "molecules_per_nm2": 1.9, "height_Å": 2.6, "bonds_to_the_face": {"N–Ru": {"for_each_molecule": 1.0, "mean_Å": 2.14}, "C–Ru": {"for_each_molecule": 4.7, "mean_Å": 2.28}}, "share_of_the_face_hidden_from_above": 0.74, "widest_opening_from_above_Å": 3.6, "widest_opening_with_one_missing_Å": 6.8, "energy_of_adding_the_first_eV": {"r²SCAN+rVV10": -2.85, "rev-vdW-DF2": -2.47, "optB88-vdW": -2.26, "spread": "0.59 eV (21%)"}, "loss_by_H₂": {"equation": "C₆H₆N* + H₂ → aniline + H*", "doubts": ["Some of these results are doubtful; see the notes after them."], "top_eV": {"rev-vdW-DF2": -0.07, "optB88-vdW": 0.04}, "note": "In r²SCAN+rVV10 its top is crossed far faster than this, and the rate is set by the escape of what leaves.", "reaction_energy_with_the_by_product_adsorbed_eV": {"rev-vdW-DF2": -0.86, "optB88-vdW": -0.77}, "reaction_energy_with_the_by_product_in_the_gas_eV": {"r²SCAN+rVV10": 1.84, "rev-vdW-DF2": 1.58, "optB88-vdW": 1.45, "spread": "0.39 eV (21%)"}, "vibrations": "calculated", "log10_rate_per_molecule_per_second": {"r²SCAN+rVV10": [-14.5, -9.3, -6.3], "rev-vdW-DF2": [-10.7, -6.8, -4.2], "optB88-vdW": [-9.2, -5.6, -3.2], "spread": [5.3, 3.7, 3.1]}, "notes_on_the_results": {"doubts": ["The layer is crowded, in that its weakest molecule gains 0.5 eV less than a lone one in r²SCAN+rVV10. Any one molecule's loss can relieve that, so a fast loss may only thin the layer."]}}}, "SiOCH": {"form": "a layer of C₆H₆N and H from aniline, held by N–Si bonds, in which each molecule has opened one of the face's own bonds (aniline → C₆H₆N* + H*)", "doubts": ["Some of these results are doubtful; see the notes after them."], "height_Å": 5.3, "bonds_to_the_face": {"N–Si": {"for_each_molecule": 1.0, "mean_Å": 1.73}}, "hydrogen_bonds": {"the face's O–H to its N": {"for_each_molecule": 0.2, "mean_Å": 1.81}}, "share_of_the_face_hidden_from_above": 0.88, "widest_opening_from_above_Å": 2.2, "widest_opening_with_one_missing_Å": 3.1, "face's_protons_left_in_the_cell": {"O–H": 8}, "energy_of_adding_the_first_eV": {"r²SCAN+rVV10": -0.95, "rev-vdW-DF2": -0.88, "optB88-vdW": -1.04, "HSE06-D3(BJ)": -1.04, "ωB97M-V": -0.98, "spread": "0.16 eV (17%)"}, "notes_on_the_results": {"doubts": ["By r²SCAN+rVV10 this form wouldn't be taken up in 100 s at 100 Pa and then stay for a second, between 100 and 300 °C, so the layer may not form.", "Its first molecule's energy is -0.95 eV in r²SCAN+rVV10, where the separate calculation of its reactions on the clean face gave -0.54, at another site or in another pose or cell.", "The layer with a hole lies 0.5 eV above the best packing of as many molecules, and one of its face's atoms is 3.3 Å from its place on the clean face. So the hole may be more reactive than a site that was never filled."]}}}, "precursor_on_a_full_layer": {"Ru(0001)": {"cell": "1.57 nm², with 139 atoms in the slab and its layer, 2×2 k-points and a cutoff of 510 eV", "whole_molecule": {"shortest_distances_Å": {"its H to the face's Ru": 2.53}, "height_of_its_Ru_above_the_undisturbed_layer's_highest_heavy_atom_Å": 2.9, "bader_charge_of_the_bound_molecule_e": -0.02, "binding_energy_eV": {"r²SCAN+rVV10": -1.09, "rev-vdW-DF2": -0.9, "optB88-vdW": -1.14, "spread": "0.24 eV (22%)"}, "vibrations": "estimated", "desorption": {"log10_prefactor_per_second_at_250_C": 18.9, "log10_rate_constant_per_second": {"r²SCAN+rVV10": [7.2, 9.5, 11.0], "rev-vdW-DF2": [9.5, 11.3, 12.5], "optB88-vdW": [6.6, 9.0, 10.6], "spread": [2.9, 2.3, 1.9]}}}, "fastest_reaction_by_r²SCAN+rVV10_at_250_C": {"equation": "Ru(EtCp)(dmpd) → C₁₄H₁₉Ru* + H*, by C–H scission", "doubts": ["Some of these results are doubtful; see the notes after them."], "sort": "scission of one of its C–H bonds", "lengths_at_its_top_Å": {"C–H, parting": 1.48}, "barrier_eV": {"r²SCAN+rVV10": 0.41, "rev-vdW-DF2": 0.53, "optB88-vdW": 0.66, "spread": "0.25 eV (61%)"}, "top_eV": {"r²SCAN+rVV10": -0.68, "rev-vdW-DF2": -0.36, "optB88-vdW": -0.48, "spread": "0.32 eV (47%)"}, "reaction_energy_eV": {"r²SCAN+rVV10": -1.42, "rev-vdW-DF2": -1.03, "optB88-vdW": -1.15, "spread": "0.39 eV (27%)"}, "vibrations": "estimated", "log10_prefactor_per_second_at_250_C": 13.0, "notes_on_the_results": {"doubts": ["By r²SCAN+rVV10 at 250 °C its H could return within a second, so its rate holds only if that H is carried off."]}}, "log10_rate_of_the_fastest_reaction_per_site_per_second": {"r²SCAN+rVV10": [4.2, 4.1, 4.0], "rev-vdW-DF2": [4.0, 3.1, 2.4], "optB88-vdW": [4.2, 3.9, 3.3], "spread": [0.2, 1.0, 1.6]}, "other_reactions": [{"equation": "[C₆H₅N]H* + Ru(EtCp)(dmpd) → [C₆H₅N]Ru(EtCp)* + Hdmpd, where the inhibitor's group is in square brackets", "r²SCAN+rVV10": {"top_eV": 1.06, "reaction_energy_with_the_by_product_in_the_gas_eV": -0.93}}]}, "SiOCH": "It wasn't calculated, since this layer isn't shown to stay at any of these temperatures, by any of the methods."}, "precursor_on_a_layer_with_one_molecule_missing": {"Ru(0001)": {"cell": "1.57 nm², with 126 atoms in the slab and its layer, 2×2 k-points and a cutoff of 510 eV", "not_searched": ["No further reaction was searched, since in the learned potential the precursor reacts freely with the face itself."], "whole_molecule": {"shortest_distances_Å": {"its C to the face's Ru": 2.35}, "height_of_its_Ru_above_the_undisturbed_layer's_highest_heavy_atom_Å": 2.1, "bader_charge_of_the_bound_molecule_e": -0.1, "binding_energy_eV": {"r²SCAN+rVV10": -1.43, "rev-vdW-DF2": -1.06, "optB88-vdW": -1.13, "spread": "0.37 eV (26%)"}, "vibrations": "estimated", "desorption": {"log10_prefactor_per_second_at_250_C": 18.4, "log10_rate_constant_per_second": {"r²SCAN+rVV10": [1.1, 4.4, 6.6], "rev-vdW-DF2": [5.5, 8.0, 9.6], "optB88-vdW": [4.7, 7.3, 9.1], "spread": [4.4, 3.6, 3.0]}}}, "fastest_reaction_by_r²SCAN+rVV10_at_250_C": {"equation": "Ru(EtCp)(dmpd) → C₁₄H₁₉Ru* + H*, by C–H scission", "sort": "scission of one of its C–H bonds", "lengths_at_its_top_Å": {"C–H, parting": 1.49}, "barrier_eV": {"r²SCAN+rVV10": 0.18, "rev-vdW-DF2": 0.17, "optB88-vdW": 0.2, "spread": "0.03 eV (17%)"}, "top_eV": {"r²SCAN+rVV10": -1.25, "rev-vdW-DF2": -0.89, "optB88-vdW": -0.93, "spread": "0.36 eV (29%)"}, "reaction_energy_eV": {"r²SCAN+rVV10": -2.1, "rev-vdW-DF2": -1.71, "optB88-vdW": -1.74, "spread": "0.39 eV (19%)"}, "vibrations": "estimated", "log10_prefactor_per_second_at_250_C": 12.6}, "log10_rate_of_the_fastest_reaction_per_site_per_second": {"r²SCAN+rVV10": [4.2, 4.1, 4.1], "rev-vdW-DF2": [4.2, 4.1, 4.1], "optB88-vdW": [4.2, 4.1, 4.1], "spread": [0.0, 0.0, 0.0]}}, "SiOCH": "It wasn't calculated, since this layer isn't shown to stay at any of these temperatures, by any of the methods."}, "comparison": {"about": "These are calculated steps on ideal slabs, and no forecast of whether or where a film grows, even where the methods agree. A rule that we built on such steps called 22 of 50 published cases of selective deposition rightly (44%), where always saying “no selectivity” gets 25. What follows comes from the same states as the rates above. The precursor's uptake is how often an empty site gains it for at least a second. Where the bound molecule stays that long, every collision is assumed to count, less any that a calculated saddle before that state turns back. Otherwise it's the collisions times the chance of its likeliest reaction that leaves its central atom there. It has a range where a product can fall back or carry that atom off, or where the whole molecule, if it ignored its neighbours, would fill most sites but leaves within a second, as the further step that uses that state up takes a second or no time. Where r²SCAN+rVV10 has a by-product leave within that second, its calculated exit is the further step, and gives no range. By our own criterion the inhibitor stays where a lone molecule takes the layer's form within 100 s at 100 Pa, and then can't return to the gas within a second. A form that loses an H to a metal, or an acidic one to a bare metallic nitride's N or a metal's adsorbed O (whose hop to the metal is assumed), stays instead unless it's over 0.2 eV uphill in free energy, with that H adsorbed or gone as H₂ at 0.1 Pa, and always where we lack the H's energy. The layer is then taken to be complete, unless heat removes one of its molecules, or takes one over the top of a scission on a metal (other than a β hydrogen's), within a second, which may only thin it, and the precursor then has no rate. Nor has it where a form that wouldn't last crosses such a top, or loses one of two fragments other than H, sooner than it returns to the gas. Otherwise, where no form stays the surface is taken to be clean, though a few molecules may still break there, and where only another form does, whose layer wasn't calculated, the precursor has no rate. A layer is full by our own cut-off on what a further molecule gains, and a missing molecule's site is as it was before the inhibitor came. Further bonds, cross-links and reactions of a molecule's leftover ligands are left out, and only a few sorts of loss were searched. A form that has given off a by-product is assumed not to return, though on a hydroxylated oxide it might, by taking a neighbouring OH's proton.", "the_inhibitor's_fate": {"Ru(0001)": {"note": "These leave out its decomposition, which has no calculated rate.", "r²SCAN+rVV10": ["stays unless it decomposes", "stays unless it decomposes", "stays unless it decomposes"], "rev-vdW-DF2": ["stays unless it decomposes", "stays unless it decomposes", "stays unless it decomposes"], "optB88-vdW": ["stays unless it decomposes", "stays unless it decomposes", "stays unless it decomposes"]}, "SiOCH": {"r²SCAN+rVV10": ["doesn't stay by the paths that were found", "doesn't stay by the paths that were found", "doesn't stay"], "rev-vdW-DF2": ["doesn't stay by the paths that were found", "doesn't stay by the paths that were found", "doesn't stay"], "optB88-vdW": ["doesn't stay by the paths that were found", "doesn't stay by the paths that were found", "doesn't stay"], "HSE06-D3(BJ)": ["doesn't stay by the paths that were found", "doesn't stay by the paths that were found", "doesn't stay"], "ωB97M-V": ["doesn't stay by the paths that were found", "doesn't stay by the paths that were found", "doesn't stay"]}}, "log10_of_the_precursor's_uptake_on_Ru(0001)_over_that_on_SiOCH": {"without the inhibitor": {"r²SCAN+rVV10": ["11.2 to 12.7", 11.0, 9.5], "rev-vdW-DF2": ["11.8 to 13.3", 10.9, 9.7], "optB88-vdW": ["7.4 to 8.9", 7.7, 6.8], "spread": [4.4, 3.3, 2.9]}}, "at_250_C": {"the inhibitor": "By r²SCAN+rVV10, on Ru(0001) the inhibitor stays unless it decomposes, and on SiOCH it doesn't stay by the paths that were found. On Ru(0001) one more molecule would still lower the free energy, by about 0.2 eV, so a real layer may be denser, and may block better. On Ru(0001) no rate is given for the layer's loss by heat. The film's own surface is like Ru(0001), so in this model further doses of the inhibitor would fare on the film as they do there.", "without the inhibitor": "By r²SCAN+rVV10, on Ru(0001) the precursor binds by 3.2 eV and stays, and is assumed to be taken up at every collision, which is an upper limit, as any barrier on its way in is left out. On Ru(0001) its bound state already has a bond far longer than in the gas, and so is partly reacted. On SiOCH the precursor is taken up by reacting (O–H* + Ru(EtCp)(dmpd) → O–Ru(EtCp)* + Hdmpd), at about 10^-7 s⁻¹. On SiOCH that reaction may have an easier way than the one that is given, so the rate may be too low. Its calculated uptake is at least tenfold faster on Ru(0001) by all 3 methods."}}, "run_times": {"about": "Measured hours of all the calculations that this pair draws on, most of which other records share. A card is a GPU.", "programs": ["dft", "dft", "PET-MAD-S 1.6.0", "simple-dftd3 1.7"], "r²SCAN+rVV10": {"core_hours": 1566.91, "card_hours": 0.28}, "rev-vdW-DF2": {"core_hours": 168.55}, "optB88-vdW": {"core_hours": 175.25}, "HSE06-D3(BJ)": {"core_hours": 2.38, "card_hours": 0.12}, "ωB97M-V": {"core_hours": 9.59, "card_hours": 0.27}, "searches, and other runs": {"core_hours": 503.72, "card_hours": 0.29}}}